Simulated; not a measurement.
{"formula": "CaRu2Si2", "space_group": "I4/mmm", "property": "optical response and colour of a metal", "method": {"name": "r²SCAN", "program": "dft", "known_error": "In our tests on 21 metals, its reflectance near 633 nm missed the measured one by 4 percentage points in the median, but by 19 to 28 in copper, TiN and AuAl₂, and in an earlier test by 38 in VN."}, "notes": ["The spectrum is that of independent particles, without local fields or spin–orbit coupling. The free electrons' damping isn't calculated, but taken as 0.1 eV. The transitions between bands are smeared by 0.1 eV, and their lifetimes, which would smooth peaks and dips, are left out.", "A reflectance is a flat surface's at normal incidence, and the colour is that of its mirror reflection in daylight. They and ε are means over polarisations. The film is free-standing and has that mean ε, and the sunlight is AM1.5G. The sphere is far smaller than the wavelength, and a value for a range is a mean over photon energy.", "The lowest plasmon is taken as the first energy at which ε₁ rises through zero with an ε₂ under 2, or under 5 if that zero is sharp. The strongest peak of energy loss can lie far higher. Over 8 eV ε₁ often grazes zero, so the plasmon can be many eV wide, and another zero could have counted. Its energy hasn't been tested against measurement."], "structure": {"cell": {"a": 4.192, "c": 9.593}, "sites": [["Ca", "2a", 0, 0, 0], ["Ru", "4d", 0, 0.5, 0.25], ["Si", "4e", 0, 0, 0.3637]], "relaxed_in": "r²SCAN", "starting_structure": "a calculated one, made by putting other elements into a structure from the Materials Project or the Crystallography Open Database and relaxing it with the learned potential PET-OMat"}, "values": {"unscreened_plasma_energy_of_free_electrons_eV": 3.01, "least_unscreened_plasma_energy_over_polarisations_eV": 2.04, "polarisation_of_plasmon_and_onset": "across c", "lowest_plasmon_eV": 19.56, "interband_onset_eV": null, "reflectance_percent": {"450 nm": 40, "550 nm": 49, "633 nm": 48, "650 nm": 49}, "permittivity_at_633_nm": {"ε1": 1.4, "ε2": 15}, "interband_ε2": {"0.5 eV": 16, "0.75 eV": 30, "1 eV": 41, "1.25 eV": 31, "1.5 eV": 20, "2 eV": 15, "3 eV": 9.7, "5 eV": 8.6}, "colour_CIELAB": {"L*": 74, "a*": -3, "b*": 8, "C*": 9}, "sunlight_absorbed_by_an_opaque_piece_percent": 48, "daylight_through_a_10_nm_film_percent": 31, "width_of_hyperbolic_range_eV": 0.0, "absorption_of_a_small_sphere_in_water_um2_per_um3": {"400 to 700 nm": 19, "700 to 1350 nm": 5.8}, "mean_interband_ε2_from_800_to_2500_nm": 29}, "ground_state": {"method": "r²SCAN", "program": "dft", "energy_above_hull_meV_per_atom": 0, "magnetic_order": "none"}, "notes_on_the_results": {"notes": ["The free electrons' plasma energy is 3.01 eV (3.4 across c and 2.0 along c). The plasmon is given for light polarised across c, where the crystal conducts best. That polarisation's ε₁ first rises through zero at 0.52 eV, but with an ε₂ of 20 that is too damped to count as a plasmon. The lowest zero that is sharp, or has little loss, is the plasmon at 19.56 eV.", "Up to 8 eV, the mean ε₂ of the transitions between bands has local peaks of 41 at 1.0 eV and 8.6 at 5.0 eV. For light polarised across c, the ε₂ of the transitions between bands is already over 1 at 0.3 eV, the lowest energy that is looked at, so no onset is given. A clear window, in which it stays under 1 just above the plasmon, is looked for only where the plasmon lies under 5 eV.", "At 633 nm, by axis, ε is 3.2 + 16i across c and −2.2 + 13i along c. Depending on the polarisation, it reflects 46% across c and 51% along c, a contrast of 4 points by the unrounded values.", "Between 0.5 and 5 eV, a small sphere of it in water absorbs with its most prominent peak at 4.48 eV, where its cross-section for each volume is 47 μm² per μm³ and ε is −0.21 + 6.7i for the polarisation that absorbs most. The sphere's plasmon needs ε₁ near −3.5 and a small ε₂.", "From 1.43 eV to 2.68 eV, ε₁ is negative for one polarisation and positive for another, and that is the widest of several such stretches. But to count as hyperbolic it has to be larger in size than ε₂ in both, and no such range is 0.05 eV wide. Within that stretch it comes nearest at 1.92 eV, where ε is 3.1 + 16i across c and −2.7 + 14i along c."]}, "run_times": {"this_property": ["r²SCAN single point with independent-particle optics (5 atoms, 864 k-points, 41 empty bands, k·p interpolation between the k-points): 2.0 min on 4 vCPUs (AMD EPYC)."]}}